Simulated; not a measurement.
{"formula": "CdSnGeAsP", "space_group": "P1", "property": "surface energy and work function", "of": {"face": "(0 0 1)", "terminations": ["half a plane of Cd, with SnAs at 2.01 Å beneath it as cut", "half a plane of Cd, with GeP at 1.72 Å beneath it as cut"]}, "method": {"name": "r²SCAN on a slab", "program": "dft", "known_error": "In our r²SCAN tests, work functions were 0.2 eV too low on average and up to 0.7 (37 faces of 16 crystals), and five elements' mean surface energies within 21% of measurement; compounds' are untested."}, "notes": ["The surface stress is rough: in our test on one face of a metal, it went from 0.8 to 1.9 N/m with the mesh and the thickness.", "The cut leaves half of one plane on each side, and a face that ends in a whole plane can have very different values.", "The cut breaks 2.5 Cd–As (2.75 Å), 2.5 Cd–Ge (2.71 Å), 2.5 Cd–P (2.60 Å) and 2.5 Cd–Sn (2.85 Å) bonds per nm², for the two new faces together.", "The slab's two sides differ, so its energy and stress are their means, and any pair of numbers is in the order of the terminations.", "The slab is bare and stoichiometric. A learned potential (PET-OMat) chose its cut and starting positions, from which r²SCAN relaxed it, with its middle held. A reconstruction may have been missed, and no other thickness was tried.", "The values leave out spin–orbit coupling."], "caution": "Some of these results are doubtful; see the notes after them.", "values": {"mean_surface_energy_J_per_m2": 0.57, "work_function_eV": [3.38, 3.92], "mean_tensile_surface_stress_averaged_over_directions_N_per_m": -0.3, "outer_atoms_move_out_from_slab_middle_A": [{"Cd": -0.94}, {"Cd": -0.91}]}, "structure": {"cell": {"a": 3.906, "b": 5.083, "c": 6.59, "alpha": 112.63, "beta": 90.16, "gamma": 91.12}, "sites": [["Cd", "1a", 0, 0, 0], ["Sn", "1a", 0.7587, 0.5155, 0.3243], ["Ge", "1a", 0.255, 0.2262, 0.7184], ["As", "1a", 0.2666, 0.8696, 0.3354], ["P", "1a", 0.7656, 0.5148, 0.7161]], "relaxed_in": "r²SCAN", "starting_structure": "a calculated one from the Alexandria database", "slab": {"atoms": 30, "thickness_A": 18.2, "surface_cell": {"a": 3.91, "b": 10.17, "gamma": 91.1}}}, "ground_state": {"method": "r²SCAN", "program": "dft", "energy_above_hull_meV_per_atom": 99, "magnetic_order": "none"}, "notes_on_the_results": {"notes": ["Relaxing forms new Cd–P bonds of 2.66 Å in place of severed ones.", "It moves Cd atoms by up to 1.4 Å, so the values are of a face that has rearranged, and may no longer end as it was cut.", "The remaining notes are on the crystal's structure and ground state.", "The ground state's bands, in r²SCAN, touch or overlap only slightly, and that functional can close a real gap."]}, "run_times": {"this_property": ["The learned potential PET-OMat, first guess at the structure, which DFT may not use (5 atoms): 9 s on 4 vCPUs (Intel Xeon).", "The learned potential PET-OMat, screening and relaxations of candidate slabs, 3 runs (at most 112 atoms): from 65 s (1 face) to 2.3 min (12 faces) on 16 vCPUs (AMD EPYC), summing to 4.5 min.", "r²SCAN relaxation in a fixed cell, 2 runs (40 k-points, cell with vacuum): 66 s (25 atoms, 6 steps) and 1.9 min (30 atoms, 8 steps) on 16 vCPUs (AMD EPYC).", "r²SCAN single point, 2 runs: 2.0 min (10 atoms, 924 k-points) and 4.9 min (25 atoms, 84 k-points, cell with vacuum) on 4 vCPUs.", "r²SCAN single point (5 atoms, 1,764 k-points): 49 s on 16 vCPUs (Intel Xeon).", "r²SCAN single point (30 atoms, 84 k-points, cell with vacuum): 6 s on one H100 GPU.", "r²SCAN relaxation in a fixed cell, 2 runs (cell with vacuum, 7 steps): 51 s (15 atoms, 60 k-points) and 91 s (30 atoms, 30 k-points) on 16 vCPUs (AMD EPYC).", "r²SCAN single point, 4 runs: from 32 s (5 atoms, 1,764 k-points) to 77 s (30 atoms, 63 k-points, cell with vacuum) on 16 vCPUs (AMD EPYC), summing to 3.2 min.", "Together these used 4.2 vCPU-hours and 6 s of an H100.", "These runs were for 4 cuts of its faces together."]}}